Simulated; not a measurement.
{"material": "amorphous La₀.₆Lu₀.₄O₁.₅ on monolayer MoS₂", "family": "amorphous insulators on monolayer channels", "design": {"channel": "MoS2", "host": "La", "guest": "Lu", "share": 0.4, "nitrogen": 0}, "what": "one periodic stack of partly crystallised La₀.₆Lu₀.₄O₁.₅ and monolayer MoS₂, with two interfaces", "formula": "La24Lu16Mo12H8O64S24", "method": "A stack is periodic, with one perfect trigonal prismatic sheet of 12 formula units between the two faces of a film of the insulator. The film was melted and quenched alone by the learned potential PET-MAD, with every mass set to 25 u, and four hydrogens on each face, which extra anions balance (two H₂O in an oxide). Restraints kept it within 21 Å, the anions apart, and each hydrogen on an anion near its face. That potential, with D3's dispersion, laid the sheet on the film and set the stack's height. Then r²SCAN+rVV10 relaxed its atoms for up to about eight steps at Γ, and r²SCAN at one other k-point lined up the sheet and the film's middle by the potentials at their atoms. The insulator's edges are medians over 6 cells of the glass alone, which PET-MAD quenched and r²SCAN relaxed. They are from PBE0 with 1/ε∞ of exact exchange, in one snapshot of PET-MAD's zero-point and 300 K vibrations. The sheet is cut from the 2H crystal, as r²SCAN+rVV10 relaxes that. Its edges are the free sheet's in HSE06, each moved as spin–orbit coupling moves r²SCAN's. The code is our DFT code, but for the crystal, the spin–orbit shifts and the glass's ε∞, which are VASP's.", "check_against_measurements": {"summary": "This method failed its check, against 20 barriers for holes by photoemission on MoS₂ and WS₂ of one or more layers. A change of insulator was 1.31 eV off (root mean square), where 0.5 was allowed and predicting no change gives 1.28. The values were 1.0 eV off, and the worst, one each of TiO₂ and ZnO, 2.5 eV. Three changes of channel on silica were 0.95 eV off, against 0.57. Six conduction edges by internal photoemission were from 0.4 eV too low to 1.4 eV too high. These figures are from before hydrogen was tethered to the anions in the melt. The channel's gap, which the barrier for electrons subtracts, is unchecked, as are the density, the permittivity and the bonds.", "properties": {}}, "caveats": ["The barriers rest on the dipoles of the film's faces, which the potential and the assumed amount of hydrogen set, and the standard errors leave that out. The potential feels no long-range field, and nothing keeps a film unpolarised. So a stack's barriers are for the film's middle, between faces whose own can differ by 2 eV. An insulator that is grown on a sheet may meet it quite differently, and its screening of the sheet's gap isn't included.", "A stack has a gap if r²SCAN gives it over 0.3 eV at its one k-point. The others are averaged in, and the mean is unsound if they are the majority.", "By our own rule, a cell is partly crystallised if its cations' strongest Bragg peak is over half a perfect crystal's. Glassy ones have 0.15 to 0.4 of it, and some lie between.", "The hybrid's gaps of these glasses can miss those of real films by about 2 eV either way. Silica's is 9.9 eV against a measured 8.9 (Afanas'ev and Stesmans, 2000).", "The quick quench leaves defects in some films, such as molecules of water, or silicon with under four anions."], "this_stack": {"electron_barrier_ev": 3.876, "hole_barrier_ev": -0.718, "r2scan_gap_at_one_k_point_ev": 0.524}, "mean_of_all_stacks": {"electron_barrier_ev": 3.672, "hole_barrier_ev": -0.515, "percent_with_a_gap": 87.5}, "partly_crystallised": true, "strongest_bragg_peak_of_the_cations": 0.535, "closest_pair_across_without_hydrogen": {"atoms": "S–O", "angstrom": 2.9}, "hydrogens_on_no_anion": 0, "oxygens_with_two_or_more_hydrogens": 0, "quench_ps": 15.3, "structure_from_learned_potential": {"lattice_angstrom": [[11.0, 0.0, 0.0], [-5.5, 9.526, 0.0], [0.0, 0.0, 23.824]], "sites_fractional": [["Mo", 0.175, 0.6604, 0.066], ["S", 0.8412, 0.3281, 0.9989], ["S", 0.8392, 0.3278, 0.1294], ["Mo", 0.3399, 0.995, 0.0647], ["S", 0.0101, 0.6623, 0.0009], ["S", 0.0032, 0.6582, 0.1289], ["Mo", 0.1739, 0.1617, 0.0649], ["S", 0.8412, 0.8275, 0.9984], ["S", 0.8377, 0.8267, 0.1283], ["Mo", 0.3409, 0.4939, 0.0653], ["S", 0.0085, 0.1624, 0.999], ["S", 0.0063, 0.1615, 0.1297], ["Mo", 0.5061, 0.8266, 0.0639], ["S", 0.1734, 0.4917, 0.0015], ["S", 0.1738, 0.4932, 0.131], ["Mo", 0.5061, 0.3278, 0.0646], ["S", 0.1738, 0.9949, 0.9994], ["S", 0.1739, 0.9947, 0.1302], ["Mo", 0.672, 0.6603, 0.0633], ["S", 0.3402, 0.328, 0.9995], ["S", 0.3408, 0.3282, 0.1304], ["Mo", 0.8419, 0.9952, 0.0636], ["S", 0.5045, 0.6598, 0.9984], ["S", 0.5086, 0.662, 0.1295], ["Mo", 0.6729, 0.161, 0.0638], ["S", 0.34, 0.8291, 0.0001], ["S", 0.3421, 0.8298, 0.1304], ["Mo", 0.8383, 0.4934, 0.0639], ["S", 0.5058, 0.1609, 0.999], ["S", 0.5068, 0.1609, 0.1294], ["Mo", 0.0072, 0.8284, 0.0646], ["S", 0.6721, 0.4935, 0.9987], ["S", 0.673, 0.4956, 0.1292], ["Mo", 0.0071, 0.327, 0.0651], ["S", 0.6735, 0.994, 0.9983], ["S", 0.6742, 0.9937, 0.1278], ["La", 0.1795, 0.0066, 0.3074], ["La", 0.8077, 0.8899, 0.5499], ["Lu", 0.1414, 0.5928, 0.591], ["O", 0.2257, 0.9784, 0.4073], ["O", 0.4797, 0.5456, 0.7715], ["La", 0.8736, 0.0331, 0.3213], ["O", 0.7917, 0.6753, 0.5519], ["Lu", 0.0683, 0.2491, 0.7969], ["O", 0.2311, 0.1987, 0.6071], ["O", 0.5527, 0.0836, 0.6657], ["O", 0.2723, 0.353, 0.8449], ["Lu", 0.5271, 0.7331, 0.3378], ["O", 0.9678, 0.8268, 0.3354], ["O", 0.9288, 0.0375, 0.7632], ["O", 0.9658, 0.6599, 0.4451], ["O", 0.6053, 0.9626, 0.3451], ["Lu", 0.0798, 0.2176, 0.6608], ["La", 0.7716, 0.2727, 0.7042], ["O", 0.0539, 0.354, 0.7269], ["O", 0.6071, 0.2379, 0.2647], ["La", 0.7928, 0.721, 0.4037], ["O", 0.8533, 0.1429, 0.6514], ["O", 0.5757, 0.7438, 0.4287], ["Lu", 0.1419, 0.0017, 0.7504], ["Lu", 0.1524, 0.9701, 0.5988], ["O", 0.6787, 0.7826, 0.8474], ["La", 0.3193, 0.4107, 0.5537], ["O", 0.1127, 0.1638, 0.3527], ["La", 0.9983, 0.4309, 0.4315], ["La", 0.7556, 0.6538, 0.8017], ["O", 0.6026, 0.8731, 0.7446], ["O", 0.4908, 0.474, 0.6241], ["O", 0.9912, 0.4948, 0.5263], ["Lu", 0.106, 0.5635, 0.7209], ["O", 0.3409, 0.2811, 0.4826], ["O", 0.6115, 0.3685, 0.7103], ["O", 0.9615, 0.2126, 0.4873], ["O", 0.4821, 0.5184, 0.342], ["La", 0.2459, 0.399, 0.3333], ["O", 0.3459, 0.0961, 0.788], ["O", 0.1118, 0.4833, 0.2885], ["O", 0.8856, 0.5886, 0.884], ["O", 0.8967, 0.1983, 0.8519], ["O", 0.215, 0.2247, 0.7339], ["La", 0.8495, 0.7121, 0.2571], ["Lu", 0.147, 0.8341, 0.4791], ["La", 0.4299, 0.6674, 0.8391], ["O", 0.9653, 0.9704, 0.6338], ["O", 0.6771, 0.3601, 0.5747], ["O", 0.4353, 0.7485, 0.2581], ["La", 0.4371, 0.9607, 0.7485], ["O", 0.3866, 0.0711, 0.5649], ["O", 0.7678, 0.2995, 0.4737], ["O", 0.6361, 0.826, 0.62], ["O", 0.955, 0.523, 0.6554], ["Lu", 0.2403, 0.7054, 0.2853], ["O", 0.9889, 0.9796, 0.2434], ["O", 0.9459, 0.4963, 0.7905], ["La", 0.7752, 0.3343, 0.8545], ["O", 0.7248, 0.7877, 0.3073], ["La", 0.5139, 0.2278, 0.4916], ["Lu", 0.084, 0.6809, 0.8369], ["La", 0.8715, 0.3529, 0.2775], ["O", 0.6697, 0.0195, 0.5305], ["O", 0.0551, 0.9501, 0.5155], ["O", 0.3451, 0.2602, 0.2831], ["O", 0.258, 0.7071, 0.782], ["La", 0.5702, 0.3641, 0.35], ["O", 0.8014, 0.1287, 0.251], ["O", 0.3178, 0.7098, 0.3681], ["Lu", 0.8073, 0.5169, 0.5048], ["O", 0.2408, 0.9727, 0.6813], ["O", 0.8846, 0.2555, 0.3629], ["O", 0.2852, 0.6706, 0.664], ["La", 0.7495, 0.5618, 0.6402], ["O", 0.5155, 0.9207, 0.8509], ["La", 0.4814, 0.6396, 0.6834], ["O", 0.2276, 0.6513, 0.891], ["Lu", 0.3715, 0.6695, 0.4551], ["O", 0.6208, 0.4095, 0.8328], ["O", 0.0223, 0.8087, 0.795], ["O", 0.0961, 0.767, 0.2454], ["O", 0.2187, 0.4521, 0.4302], ["La", 0.4555, 0.9015, 0.5807], ["La", 0.7255, 0.0778, 0.4353], ["La", 0.1091, 0.1334, 0.4504], ["O", 0.7879, 0.5127, 0.3108], ["La", 0.444, 0.2216, 0.6448], ["O", 0.1126, 0.375, 0.6003], ["O", 0.3395, 0.6401, 0.5445], ["Lu", 0.3994, 0.9462, 0.3854], ["O", 0.6567, 0.4757, 0.4402], ["O", 0.3637, 0.8593, 0.4699], ["O", 0.7432, 0.7142, 0.7061], ["Lu", 0.4354, 0.3263, 0.785], ["La", 0.8573, 0.2611, 0.5627], ["La", 0.5594, 0.9951, 0.2495], ["O", 0.3477, 0.9381, 0.2982], ["O", 0.6784, 0.1551, 0.7829], ["O", 0.8618, 0.9601, 0.4231], ["Lu", 0.7856, 0.9301, 0.6889], ["O", 0.1744, 0.7946, 0.5673], ["Lu", 0.7378, 0.9947, 0.8186], ["O", 0.5388, 0.1587, 0.4014], ["H", 0.3782, 0.2922, 0.2457], ["H", 0.1236, 0.7957, 0.207], ["H", 0.995, 0.0315, 0.21], ["H", 0.5741, 0.2671, 0.2328], ["H", 0.2097, 0.6279, 0.93], ["H", 0.2657, 0.3334, 0.8845], ["H", 0.479, 0.9429, 0.8835], ["H", 0.8652, 0.6133, 0.9199]]}, "structure_after_r2scan": {"lattice_angstrom": [[11.0, 0.0, 0.0], [-5.5, 9.526, 0.0], [0.0, 0.0, 23.824]], "sites_fractional": [["Mo", 0.2016, 0.628, 0.0594], ["S", 0.8665, 0.2953, 0.9923], ["S", 0.8666, 0.2951, 0.124], ["Mo", 0.3667, 0.9605, 0.0576], ["S", 0.0362, 0.6276, 0.994], ["S", 0.0329, 0.6258, 0.124], ["Mo", 0.1998, 0.1281, 0.0579], ["S", 0.8672, 0.7955, 0.9929], ["S", 0.8661, 0.7941, 0.123], ["Mo", 0.3675, 0.4609, 0.0588], ["S", 0.0331, 0.1288, 0.992], ["S", 0.0337, 0.1296, 0.1228], ["Mo", 0.5337, 0.7952, 0.0581], ["S", 0.201, 0.4604, 0.9941], ["S", 0.2004, 0.4601, 0.1246], ["Mo", 0.5329, 0.2945, 0.0585], ["S", 0.1993, 0.9604, 0.9922], ["S", 0.2007, 0.9616, 0.1233], ["Mo", 0.6993, 0.6274, 0.0576], ["S", 0.367, 0.2947, 0.9926], ["S", 0.3662, 0.2938, 0.1241], ["Mo", 0.8664, 0.9622, 0.058], ["S", 0.5322, 0.6277, 0.9922], ["S", 0.5343, 0.6286, 0.1239], ["Mo", 0.7003, 0.1278, 0.0582], ["S", 0.3665, 0.7935, 0.9926], ["S", 0.368, 0.7963, 0.1243], ["Mo", 0.8666, 0.4614, 0.0583], ["S", 0.5337, 0.1283, 0.9923], ["S", 0.5326, 0.1271, 0.1232], ["Mo", 0.0338, 0.7936, 0.0584], ["S", 0.6987, 0.4592, 0.9927], ["S", 0.7, 0.4621, 0.1241], ["Mo", 0.033, 0.2949, 0.0582], ["S", 0.7001, 0.9617, 0.992], ["S", 0.6998, 0.9613, 0.124], ["La", 0.1653, 0.0147, 0.3091], ["La", 0.8054, 0.9066, 0.5551], ["Lu", 0.1351, 0.6043, 0.5924], ["O", 0.212, 0.9866, 0.4068], ["O", 0.4759, 0.5608, 0.777], ["La", 0.8616, 0.0418, 0.3208], ["O", 0.7821, 0.6881, 0.5532], ["Lu", 0.0675, 0.2622, 0.8011], ["O", 0.2274, 0.2119, 0.6105], ["O", 0.556, 0.1001, 0.6673], ["O", 0.2696, 0.3533, 0.8496], ["Lu", 0.5129, 0.7387, 0.3372], ["O", 0.9499, 0.8334, 0.3356], ["O", 0.922, 0.0539, 0.7682], ["O", 0.9569, 0.6696, 0.4477], ["O", 0.5909, 0.97, 0.3435], ["Lu", 0.0779, 0.2328, 0.6643], ["La", 0.7717, 0.2874, 0.7061], ["O", 0.0525, 0.3709, 0.7317], ["O", 0.5875, 0.2384, 0.2647], ["La", 0.7856, 0.7355, 0.4088], ["O", 0.8527, 0.1544, 0.6541], ["O", 0.5626, 0.7519, 0.4275], ["Lu", 0.1438, 0.0183, 0.7538], ["Lu", 0.1499, 0.984, 0.6018], ["O", 0.6736, 0.8011, 0.8551], ["La", 0.314, 0.4219, 0.5562], ["O", 0.1024, 0.1723, 0.3514], ["La", 0.9869, 0.4388, 0.4347], ["La", 0.7513, 0.6723, 0.8049], ["O", 0.5969, 0.8826, 0.7512], ["O", 0.487, 0.4875, 0.6273], ["O", 0.9814, 0.5037, 0.5288], ["Lu", 0.1059, 0.5808, 0.723], ["O", 0.3317, 0.2876, 0.4844], ["O", 0.6091, 0.3848, 0.7162], ["O", 0.949, 0.2207, 0.4899], ["O", 0.4661, 0.5235, 0.3393], ["La", 0.2299, 0.4077, 0.3347], ["O", 0.3451, 0.109, 0.7926], ["O", 0.0945, 0.4873, 0.2864], ["O", 0.8906, 0.6127, 0.8904], ["O", 0.898, 0.2173, 0.8582], ["O", 0.2132, 0.2391, 0.7381], ["La", 0.8305, 0.7158, 0.26], ["Lu", 0.138, 0.845, 0.481], ["La", 0.4285, 0.6918, 0.839], ["O", 0.961, 0.978, 0.6386], ["O", 0.673, 0.373, 0.5795], ["O", 0.4142, 0.7495, 0.2566], ["La", 0.4343, 0.9752, 0.7478], ["O", 0.3802, 0.0817, 0.569], ["O", 0.755, 0.3074, 0.4761], ["O", 0.632, 0.8398, 0.6254], ["O", 0.9521, 0.536, 0.6586], ["Lu", 0.2219, 0.7103, 0.2855], ["O", 0.9769, 0.9811, 0.2403], ["O", 0.9438, 0.5231, 0.7924], ["La", 0.7773, 0.3562, 0.8546], ["O", 0.7094, 0.8008, 0.3044], ["La", 0.5002, 0.2293, 0.4943], ["Lu", 0.0835, 0.7024, 0.8389], ["La", 0.8512, 0.3585, 0.2804], ["O", 0.6613, 0.0275, 0.5333], ["O", 0.0489, 0.9634, 0.5173], ["O", 0.3441, 0.259, 0.2792], ["O", 0.257, 0.7346, 0.7846], ["La", 0.559, 0.3736, 0.3553], ["O", 0.789, 0.1372, 0.2479], ["O", 0.3019, 0.7135, 0.3678], ["Lu", 0.7966, 0.5266, 0.5081], ["O", 0.241, 0.9867, 0.6845], ["O", 0.8724, 0.2636, 0.3634], ["O", 0.2844, 0.6909, 0.6657], ["La", 0.7491, 0.5794, 0.6433], ["O", 0.5165, 0.9437, 0.8609], ["La", 0.477, 0.6522, 0.6862], ["O", 0.2012, 0.6233, 0.8902], ["Lu", 0.36, 0.6798, 0.4556], ["O", 0.6172, 0.4266, 0.8399], ["O", 0.0168, 0.8302, 0.8011], ["O", 0.0706, 0.7576, 0.2408], ["O", 0.2081, 0.4586, 0.431], ["La", 0.4488, 0.9104, 0.5843], ["La", 0.7115, 0.0837, 0.4377], ["La", 0.0997, 0.1462, 0.4517], ["O", 0.7739, 0.5188, 0.3125], ["La", 0.4446, 0.2402, 0.6474], ["O", 0.1109, 0.3906, 0.6042], ["O", 0.331, 0.6505, 0.5452], ["Lu", 0.387, 0.9549, 0.3846], ["O", 0.649, 0.4887, 0.4424], ["O", 0.3573, 0.8731, 0.4693], ["O", 0.7387, 0.727, 0.7108], ["Lu", 0.4353, 0.3412, 0.7886], ["La", 0.8452, 0.2696, 0.5658], ["La", 0.5475, 0.0008, 0.2499], ["O", 0.3313, 0.9432, 0.2964], ["O", 0.6795, 0.1719, 0.7873], ["O", 0.8522, 0.974, 0.422], ["Lu", 0.7831, 0.9439, 0.6942], ["O", 0.168, 0.8063, 0.5686], ["Lu", 0.7352, 0.0143, 0.8238], ["O", 0.5268, 0.1668, 0.4026], ["H", 0.3745, 0.3161, 0.2457], ["H", 0.1064, 0.813, 0.2071], ["H", 0.9806, 0.0398, 0.2096], ["H", 0.497, 0.2321, 0.2576], ["H", 0.1553, 0.5386, 0.9122], ["H", 0.2695, 0.3304, 0.8886], ["H", 0.4745, 0.0001, 0.8698], ["H", 0.8631, 0.6573, 0.9183]]}, "definitions": "The barrier for holes is the channel's valence edge less the insulator's, and that for electrons is the insulator's conduction edge less the channel's. By our own rule, the glass's valence edge passes over one filled level for every 20 anions, which in oxides usually puts it 0.2 to 0.7 eV under the highest, and with nitrogen can put it further. Its conduction edge passes over up to as many empty levels that are spread over fewer than ten atoms.", "run_times": ["r²SCAN and HSE06 on the channel in our DFT code, 2 runs (3 to 12 atoms): 8 to 30 s each on 16 vCPUs (AMD EPYC, Intel Xeon).", "melt, quench and vibrations of the glass with PET-MAD, 6 runs (95 atoms): 1,756 to 2,484 s each on 4 vCPUs (AMD EPYC).", "r²SCAN relaxation of the glass in our DFT code, 6 runs (95 atoms): 167 to 783 s each on 16 vCPUs (AMD EPYC).", "levels of the glass in our DFT code, once with HSE06 and twice with dielectric-dependent PBE0, 6 runs (95 atoms): 409 to 747 s each on 16 vCPUs (AMD EPYC, Intel Xeon).", "melt and quench of the film with PET-MAD, 16 runs (112 atoms): 1,248 to 2,432 s each on 4 vCPUs (AMD EPYC).", "relaxation of the sheet on the film with PET-MAD and D3, 16 runs (148 atoms): 366 to 640 s each on 4 vCPUs (AMD EPYC).", "r²SCAN+rVV10 relaxation of the stack in our DFT code, 16 runs (148 atoms): 103 to 236 s each on 16 vCPUs (AMD EPYC, Intel Xeon)."]}